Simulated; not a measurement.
{"formula": "LaZn2", "space_group": "Imma", "property": "relaxed structure and formation energy", "method": {"name": "r²SCAN", "program": "dft", "known_error": "On alloys and other crystals with few anions or none in our tests, it missed measured formation enthalpies by 0.05 eV per atom and volumes by 1.5% on average."}, "notes": ["A learned potential took the relaxation's first steps, and DFT finished it. No distortion of lower symmetry was looked for, except any that an order of spins or orbitals brings, so the crystal may be unstable against one.", "The hull is built from a list of measured and predicted phases of these elements, in the same method. Most of those were relaxed by a learned potential and then loosely by DFT, which in a few left the potential's cell as it was.", "The states at the Fermi level are averaged over about 0.1 eV.", "The formation energy is relative to double hcp La and hcp Zn."], "values": {"formation_energy_eV_per_atom": -0.4, "energy_above_hull_meV_per_atom": 0, "cohesive_energy_eV_per_atom": 2.69, "band_gap_eV": 0.0, "states_at_fermi_level_per_eV_per_atom": 0.87, "unenhanced_sommerfeld_coefficient_mJ_per_K2_per_mol_of_atoms": 2.05, "density_g_per_cm3": 6.75, "volume_Å3_per_atom": 22.1, "magnetic_order": "none", "dimensions_of_bonding": 3, "is_polar": false, "nearest_neighbours_Å": {"Zn–Zn": 2.62, "La–Zn": 3.14}, "neighbours": {"La": "12 Zn at 3.14 to 3.46 Å and 4 La (2 at 3.86 and 2 at 3.88 Å)", "Zn": "4 Zn (1 at 2.62, 2 at 2.67 and 1 at 2.84 Å) and 6 La at 3.14 to 3.46 Å"}, "lowest_mixture_of_other_formulas": [{"formula": "LaZn4", "space_group": "Cmcm", "share_of_atoms": 0.556, "formation_energy_eV_per_atom": -0.372, "structure_is_from": "the Materials Project"}, {"formula": "LaZn", "space_group": "Pm-3m", "share_of_atoms": 0.444, "formation_energy_eV_per_atom": -0.329, "structure_is_from": "the Materials Project"}], "energy_above_that_mixture_meV_per_atom": -47}, "measured": ["The measured enthalpy of formation is −0.349 ± 0.061 eV per atom, at 298 K, by solution calorimetry in tin, taken here to be of the form with space group Imma (quoted by Berche et al., The Open Thermodynamics Journal, 2009).", "The measured melting point is 1125 K, by differential thermal analysis (quoted by Berche et al., The Open Thermodynamics Journal, 2009).", "A measured enthalpy of formation is usually for about 298 K, and from the elements in their standard states. It includes zero-point motion and the heat that the compound and its elements take up from 0 K, which a calculated formation energy leaves out.", "Measured: formation enthalpy -101 kJ/mol (give or take 0.061, at 298 K, by solution calorimetry in tin).", "Measured: formation enthalpy -101.1 kJ/mol, or -0.3493 eV/atom (powder, 298 K, solution calorimetry in liquid tin).", "Measured: formation enthalpy -101.1 kJ/mol (powder, 298 K, solution calorimetry in liquid tin).", "Measured: volume 23.00 Å³/atom (diffraction)."], "structure": {"cell": {"a": 4.671, "b": 7.61, "c": 7.462}, "sites": [["La", "4e", 0, 0.25, 0.0427], ["Zn", "8h", 0, 0.0633, 0.6635]], "relaxed_in": "r²SCAN", "before_relaxation": {"source": "a calculated one from the Materials Project", "space_group": "Imma", "cell": {"a": 4.67, "b": 7.597, "c": 7.482}, "sites": [["La", "4e", 0, 0.25, 0.0421], ["Zn", "8h", 0, 0.0627, 0.6638]]}}, "notes_on_the_results": {"notes": ["Learned potentials relaxed some other structures of this formula and put them higher, and DFT didn't calculate them, so one may still be lower. The nearest are in space groups P6/mmm, P6_3/mmc and Fd-3m, and are estimated to lie about 15, 45 and 60 meV per atom higher.", "The relaxed crystal is itself among the listed phases, one from the Materials Project, and the Materials Project or the COD lists a sample in its space group.", "No lower state came from starting with parallel or opposed spins."]}, "run_times": {"relaxation_and_ground_state": ["The learned potential PET-MAD, first guess at the structure, which DFT may not use (6 atoms): 8 s on 4 vCPUs (AMD EPYC).", "r²SCAN single point, 8 runs: from 5 s (6 atoms, 256 k-points, light settings) to 2.0 min (6 atoms, 256 k-points, spin-polarised, light settings) on 4 vCPUs, summing to 4.2 min.", "r²SCAN single point (6 atoms, 256 k-points, spin-polarised, light settings): 3 s on one H100 GPU.", "r²SCAN single point, 2 runs (12 atoms, 128 k-points, spin-polarised, light settings): 13 to 14 s each on 16 vCPUs (AMD EPYC).", "r²SCAN relaxation (6 atoms, 288 k-points, 6 steps): 30 s on 4 vCPUs (Intel Xeon 6975P-C).", "r²SCAN single point with band energies (6 atoms, 360 k-points, bands at 317 k-points): 19 s on 4 vCPUs (AMD EPYC 9R45).", "Together these used 28 vCPU-minutes and 3 s of an H100."]}}